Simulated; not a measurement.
{"formula": "YAu4", "space_group": "I4/m", "property": "Bader charges", "method": {"name": "r²SCAN, with Bader's analysis of the density", "program": "our DFT code", "known_error": "In our tests on over 100 crystals, our DFT code's and VASP's mean charges of an element differed by 0.01 e in the median, and by about 0.3 e at most, in perchlorates, where our DFT code's match a calculation with all the electrons."}, "notes": ["A Bader charge is not an oxidation state: in a salt it's usually smaller, and in an alloy it also counts how the atoms share the space.", "Our own script averages the atoms' charges, and gives any maximum of the density on a bond between two like atoms of a non-metal or metalloid to those atoms.", "Electrons between the atoms, as in an electride, count as an atom's unless the density has a maximum there.", "The values leave out spin–orbit coupling."], "values": {"mean_charges_e": {"Y": 1.84, "Au": -0.46}, "mean_basin_volumes_Å3": {"Y": 13.4, "Au": 20.6}}, "structure": {"cell": {"a": 6.742, "c": 4.212}, "sites": [["Y", "2a", 0, 0, 0], ["Au", "8h", 0.1981, 0.4025, 0]], "relaxed_in": "r²SCAN", "starting_structure": "a calculated one from the Open Quantum Materials Database"}, "ground_state": {"method": "r²SCAN", "program": "our DFT code", "energy_above_hull_meV_per_atom": 0, "magnetic_order": "none"}, "run_times": {"this_property": ["Our DFT code, r²SCAN single point with Bader charges (5 atoms, 1,215 k-points): 20 s on 4 vCPUs (AMD EPYC)."]}}